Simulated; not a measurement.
{"formula": "VFeNi6", "space_group": "P4/mmm", "property": "magnetic moments under pressure", "method": {"name": "r²SCAN, from cells of slightly less and more volume with the shape and atoms relaxed, at 0 K", "program": "dft", "known_error": "In our tests of r²SCAN on three strongly magnetic metals, the net moment's fall with pressure was within 12% of the measured one in two of them, but three times too small in YFe₂, and in 29 crystals whose d ln m/d ln V was 1 or more, another meta-GGA found no magnetic order in half, and typically differed by a factor of two in the rest."}, "notes": ["The remaining notes are on the crystal's structure and ground state.", "r²SCAN puts the magnetic metals Cr, Fe and Co too low in energy beside many of their compounds, so one that has been made can seem unstable, most of all where that element is among its competing phases.", "r²SCAN can give a metal moments that are too large, or that the real one lacks, and can choose the wrong order."], "values": {"log_moment_slope_with_log_volume": 0.69, "hydrostatic_bulk_modulus_GPa": 225}, "structure": {"cell": {"a": 3.515, "c": 7.029}, "sites": [["V", "1a", 0, 0, 0], ["Fe", "1b", 0, 0, 0.5], ["Ni", "1c", 0.5, 0.5, 0], ["Ni", "1d", 0.5, 0.5, 0.5], ["Ni", "4i", 0, 0.5, 0.2475]], "relaxed_in": "r²SCAN", "starting_structure": "a calculated one from the Alexandria database"}, "ground_state": {"method": "r²SCAN", "program": "dft", "energy_above_hull_meV_per_atom": 29, "magnetic_order": "antiferromagnetic"}, "notes_on_the_results": {"notes": ["With 2% less and more volume (steps of 0.02 in ln V), and the shape and atoms relaxed, in the same magnetic order, the pressure changes by +4.72 and −4.29 GPa, which is a bulk modulus of 225 GPa. Each 1% of volume changes a by 0.33% and c by 0.34%.", "The integral of the spin density's size, which is 0.77 μB per atom, changes by −1.35% when squeezed and by +1.40% when stretched, so d ln m/d ln V is 0.69."]}, "run_times": {"this_property": ["r²SCAN relaxation in a fixed cell, 7 runs (16 atoms, 512 k-points, spin-polarised): from 29 s (1 step) to 67 s (3 steps) on 16 vCPUs (AMD EPYC), summing to 5.3 min."]}}